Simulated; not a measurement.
{"formula": "La2PdAl7", "space_group": "P-4m2", "property": "Bader charges", "method": {"name": "r²SCAN, with Bader's analysis of the density", "program": "our DFT code", "known_error": "In our tests on over 100 crystals, our DFT code's and VASP's mean charges of an element differed by 0.01 e in the median, and by about 0.3 e at most, in perchlorates, where our DFT code's match a calculation with all the electrons."}, "notes": ["Sites are numbered by element in the order of the structure's list, and are given only where an element's atoms differ by 0.05 e or more.", "A Bader charge is not an oxidation state: in a salt it's usually smaller, and in an alloy it also counts how the atoms share the space.", "Our own script averages the atoms' charges, and gives any maximum of the density on a bond between two like atoms of a non-metal or metalloid to those atoms.", "Electrons between the atoms, as in an electride, count as an atom's unless the density has a maximum there."], "values": {"mean_charges_e": {"La": 1.37, "Pd": -1.94, "Al": -0.11}, "charges_of_unlike_sites_e": {"Al1": 0.18, "Al2": -0.16, "Al3": -0.13, "Al4": -0.82, "Al5": 0.48}, "mean_basin_volumes_Å3": {"La": 23.4, "Pd": 27.5, "Al": 18.9}}, "structure": {"cell": {"a": 4.334, "c": 11.001}, "sites": [["La", "2g", 0, 0.5, 0.25], ["Pd", "1a", 0, 0, 0], ["Al", "1b", 0.5, 0.5, 0], ["Al", "1c", 0.5, 0.5, 0.5], ["Al", "1d", 0, 0, 0.5], ["Al", "2g", 0, 0.5, 0.641], ["Al", "2g", 0, 0.5, 0.8757]], "relaxed_in": "r²SCAN", "starting_structure": "a calculated one from the Alexandria database"}, "ground_state": {"method": "r²SCAN", "program": "our DFT code", "energy_above_hull_meV_per_atom": 54, "magnetic_order": "none"}, "notes_on_the_results": {"notes": ["The remaining notes are on the crystal's structure and ground state.", "The crystal lies 54 meV per atom above another structure of this formula, one built by analogy with a form of La₂NiAl₇, in space group I4_1md."]}, "run_times": {"this_property": ["Our DFT code, r²SCAN single point with Bader charges (10 atoms, 432 k-points): 34 s on 4 vCPUs (AMD EPYC)."]}}